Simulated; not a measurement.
{"formula": "Sr3Ga3NbSi2O14", "space_group": "P321", "property": "piezoelectric response", "method": {"name": "r²SCAN, from the Berry phases and stresses of strained cells, the Born charges and the vibrations at Γ, at 0 K", "program": "dft", "known_error": "In our tests of r²SCAN on three crystals like wurtzite, d₃₃ was 2 to 20% from the measured one, and a soft crystal's coefficients, or those whose electrons' and atoms' parts largely cancel, can be much further off."}, "notes": ["The coefficients are the independent ones of one domain, in Voigt's notation, with x along a and y in the plane of a and b. e is for a held strain, and d for a free crystal. Both change sign in the inverted crystal.", "The remaining notes are on the crystal's structure and ground state.", "In a wide-gap oxide of Ti, V, Nb, Ta, Mo or W, the gap in r²SCAN is typically 0 to 15% below the measured edge of absorption, by our tests."], "caution": "The crystal's structure or ground state is in some doubt; see the notes after the results.", "structure": {"cell": {"a": 8.3, "c": 5.081}, "sites": [["Sr", "3e", 0.4281, 0, 0], ["Ga", "3f", 0.746, 0, 0.5], ["Nb", "1a", 0, 0, 0], ["Si", "2d", "1/3", "2/3", 0.464], ["O", "2d", "1/3", "2/3", 0.7782], ["O", "6g", 0.0941, 0.2217, 0.7682], ["O", "6g", 0.1668, 0.6927, 0.3305]], "relaxed_in": "r²SCAN", "starting_structure": "a calculated one from the Materials Project"}, "values": {"largest_longitudinal_e_C_per_m2": 0.4, "largest_longitudinal_d_pC_per_N": 4.5, "largest_shear_d_pC_per_N": 8.9, "size_of_hydrostatic_d_pC_per_N": 0.0, "largest_longitudinal_g_mV_m_per_N": 41.1, "largest_thickness_coupling_k2_percent": 1.0, "largest_shear_thickness_coupling_k2_percent": 3.3, "largest_clamped_film_e31f_C_per_m2": 0.58, "largest_harvesting_figure_GPa": 3.1, "e_C_per_m2": {"e11": -0.4, "e14": 0.04}, "d_pC_per_N": {"d11": -4.5, "d14": 0.2}, "elastic_constants_GPa": {"C11": 156, "C12": 66.8, "C13": 74.8, "C33": 199, "C44": 54.0, "C14": -3.4}}, "measured": ["Measured: piezoelectric coefficient d14 -0.8 pC/N (Ca3Ga2Ge4O14 type, single crystal)."], "ground_state": {"method": "r²SCAN", "program": "dft", "energy_above_hull_meV_per_atom": 0, "magnetic_order": "none"}, "notes_on_the_results": {"notes": ["The longitudinal e is largest in size along a, at −0.40 C/m². Of that, +0.07 comes from the electrons with the atoms held, and −0.47 from the atoms' shifts.", "A plate's most nearly longitudinal thickness vibration has a coupling k² of up to 1.0%, with the plate's normal along a. Along it, the static permittivity with the cell held is 11.9, and the stiffness against stretching is 156 GPa. A shear thickness vibration's k² is up to 3.3%, with the normal along (x, y, z) = (0.00, −1.00, 0.01). Its motion is along (x, y, z) = (1.00, 0.00, 0.00), with an e of 0.40 C/m² in size and a stiffness at zero field of 44.9 GPa. The static permittivity along that normal is 11.9.", "In a film that its substrate holds in the plane, the transverse coefficient e₃₁,f, which is the charge on its faces for a stretch in the plane, is up to 0.58 C/m² in size, with the film's normal along a. With that normal, e₃₁,f is +0.58 C/m² for a stretch along (x, y, z) = (0.00, 1.00, 0.08), against +0.19 for one across that. Of the +0.58, −0.09 comes from the electrons with the atoms held, and +0.67 from the atoms' shifts. The harvesting figure e₃₁,f²/ε is up to 3.1 GPa, with the normal along a, where the film's relative permittivity is 12.0.", "In size, the largest longitudinal d is 4.5 pC/N, along a. The largest voltage coefficient g of a plate with electrodes on its faces, which is d over the free crystal's permittivity, both along its normal, is 41.1 mV m/N, along a. The largest shear coefficient of any cut is 8.9 pC/N in size, with the field along (x, y, z) = (0.00, −1.00, 0.01), and the shear in a plane that contains the field. The crystal isn't polar, so an equal pressure on all sides gives no polarisation.", "The remaining notes are on the crystal's structure and ground state.", "Learned potentials relaxed some other structures of this formula and put them higher, and DFT didn't calculate them, so one may still be lower."]}, "run_times": {"this_property": ["r²SCAN DFPT Γ-point phonons, permittivity and Born charges with their ground state (23 atoms, 36 k-points, further k-points of its own for the field's response): 52 s on 16 vCPUs (AMD EPYC).", "r²SCAN single point with Berry-phase polarisation, 5 runs (23 atoms, 45 k-points): 17 to 25 s each on 4 vCPUs (Intel Xeon), summing to 1.9 min.", "Together these used 21 vCPU-minutes."]}}